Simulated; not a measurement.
{"formula": "Eu2FeSbO6", "space_group": "C2/m", "property": "Mössbauer parameters", "of": {"nucleus": "151Eu"}, "method": {"name": "r²SCAN", "program": "dft", "known_error": "In our tests its isomer shifts missed 26 measured ones by 1.3 mm/s on average, of a range of 14."}, "notes": ["The parameters are for atoms at rest. Velocities are for the γ ray of 21.54 keV. They are calculated without the U, on the structure and in the magnetic order that r²SCAN+U gave. The coupling is eQVzz, for the ground level's tabulated quadrupole moment Q of +903 mb (Stone, IAEA, INDC(NDS)-0833, 2021).", "The isomer shift is against EuF₃, from the density at the nucleus by a straight line that is fitted to the measured shifts of 26 sites. It spreads the shifts of Eu(II) about half as widely again as they are measured. For Eu(III) it has held only in oxides and a fluoride. Beside Cl and Br, r²SCAN left that ion partly divalent, and its shift 4 mm/s too low. We haven't compared this nucleus's calculated couplings with measured ones.", "Spin–orbit coupling is left out, which can move the gradients at and beside Eu and Sb. In our tests it moved some heavy elements' by next to nothing, and Bi's in Bi₂Se₃ by over half.", "The gradients are those of the magnetic state, whose order, uneven filling of the orbitals or slight distortion can give a site a gradient or an asymmetry that the structure's symmetry forbids.", "In a metal, Eu that is really trivalent or of intermediate valence can come out too nearly divalent, with a shift that is several mm/s too low.", "The remaining notes are on the crystal's structure and ground state.", "r²SCAN can make the volume of a compound of divalent Eu 5% too small. It also binds trivalent Eu too weakly, by about 0.6 eV for each Eu atom beyond its usual error, in our test against measurement.", "r²SCAN+U can choose the wrong magnetic order, or give one to a crystal that really has none.", "With a U, an order of the d orbitals can distort a crystal far more than it really does."], "caution": "The crystal's structure or ground state is in some doubt; see the notes after the results.", "values": {"sites": {"Eu": {"isomer_shift_mm_per_s": -8.2, "quadrupole_coupling_mm_per_s": null}}}, "structure": {"cell": {"a": 9.638, "b": 5.621, "c": 5.728, "beta": 125.47}, "sites": [["Eu", "4i", 0.2497, 0, 0.7361], ["Fe", "2a", 0, 0, 0], ["Sb", "2d", 0, 0.5, 0.5], ["O", "4i", 0.2566, 0, 0.1628], ["O", "8j", 0.0545, 0.2553, 0.3175]], "relaxed_in": "r²SCAN+U (U = 2.5 eV on Fe)", "starting_structure": "a calculated one from the Alexandria database"}, "ground_state": {"method": "r²SCAN+U", "program": "dft", "energy_above_hull_meV_per_atom": 24, "magnetic_order": "ferrimagnetic", "kind_of_order_is_decided_in_this_method": false}, "notes_on_the_results": {"notes": ["At Eu the calculation gives a quadrupole coupling eQVzz of −16.46 mm/s, from Vzz = −13.1 towards a neighbouring O and η = 0.62, with Vzz in 10²¹ V/m².", "No quadrupole coupling is given as a value, since the f shell isn't half full, and this calculation can't be relied on for which of its orbitals are filled.", "No hyperfine field is given, since in our tests at Eu and Gd its contact part was 3 to 8 times the whole measured field.", "The remaining notes are on the crystal's structure and ground state.", "The crystal's relaxation began in space group Fm-3m with 10 atoms in the primitive cell, and didn't keep that symmetry.", "The crystal lies 24 meV per atom above another structure of this formula, one built by analogy in space group P2_1/c.", "Its Eu has a moment of about 6 μB, which marks it as trivalent, or nearly so. The real trivalent ion has no moment in its ground state, since its orbital moment, which is left out here, cancels its spin. r²SCAN+U also puts its one empty majority-spin 4f level at or just above the Fermi level, which closes any real gap or makes it far too narrow.", "The magnetic order is undecided, since the lowest states are too close to rank with confidence.", "The electrons with a U may settle in several states, and this is the lowest that a search found in this cell.", "r²SCAN puts europium's filled 4f states too high, which often closes a gap, and then makes its magnetic order unreliable. In that functional the crystal's electrons nearly fill whole bands, so the real one may well be a semiconductor."]}, "run_times": {"this_property": ["r²SCAN single point (20 atoms, 32 k-points, spin-polarised): 2.7 min on 4 vCPUs (Intel Xeon).", "r²SCAN single point (20 atoms, 375 k-points, spin-polarised): 2.6 min on 16 vCPUs (Intel Xeon).", "r²SCAN single point with electric field gradients, 2 runs (20 atoms, spin-polarised): 2.6 min (768 k-points) and 4.4 min (375 k-points) on 16 vCPUs.", "Together these used 2.7 vCPU-hours."]}}